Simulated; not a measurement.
{"formula": "NiPd2Pt", "space_group": "P4/mmm", "property": "optical response and colour of a metal", "method": {"name": "r²SCAN", "program": "dft", "known_error": "In our tests on 21 metals, its reflectance near 633 nm missed the measured one by 4 percentage points in the median, but by 19 to 28 in copper, TiN and AuAl₂, and in an earlier test by 38 in VN."}, "notes": ["The spectrum is that of independent particles, without local fields or spin–orbit coupling. The free electrons' damping isn't calculated, but taken as 0.1 eV. The transitions between bands are smeared by 0.1 eV, and their lifetimes, which would smooth peaks and dips, are left out.", "A reflectance is a flat surface's at normal incidence, and the colour is that of its mirror reflection in daylight. They and ε are means over polarisations. The film is free-standing and has that mean ε, and the sunlight is AM1.5G. The sphere is far smaller than the wavelength, and a value for a range is a mean over photon energy.", "These are the figures of the magnetic order that is given, and can change much with that order. The plasma energy and colour can be far off if the moments are false.", "The lowest plasmon is taken as the first energy at which ε₁ rises through zero with an ε₂ under 2, or under 5 if that zero is sharp.", "The remaining notes are on the crystal's structure and ground state.", "r²SCAN can give a metal moments that are too large, or that the real one lacks, and can choose the wrong order."], "caution": "The crystal's structure or ground state is in some doubt; see the notes after the results.", "structure": {"cell": {"a": 2.744, "c": 7.448}, "sites": [["Ni", "1a", 0, 0, 0], ["Pd", "2h", 0.5, 0.5, 0.2271], ["Pt", "1b", 0, 0, 0.5]], "relaxed_in": "r²SCAN", "starting_structure": "a calculated one from the Alexandria database"}, "values": {"unscreened_plasma_energy_of_free_electrons_eV": 6.42, "least_unscreened_plasma_energy_over_polarisations_eV": 5.58, "polarisation_of_plasmon_and_onset": "across c", "lowest_plasmon_eV": null, "interband_onset_eV": null, "reflectance_percent": {"450 nm": 64, "550 nm": 70, "633 nm": 74, "650 nm": 75}, "permittivity_at_633_nm": {"ε1": -18, "ε2": 18}, "interband_ε2": {"0.5 eV": 130, "0.75 eV": 65, "1 eV": 46, "1.25 eV": 35, "1.5 eV": 29, "2 eV": 17, "3 eV": 11, "5 eV": 4.7}, "plasmonic_quality_−ε1/ε2_at_633_nm": 0.98, "colour_CIELAB": {"L*": 87, "a*": 1, "b*": 5, "C*": 5}, "sunlight_absorbed_by_an_opaque_piece_percent": 24, "daylight_through_a_10_nm_film_percent": 23, "width_of_hyperbolic_range_eV": 0.0, "absorption_of_a_small_sphere_in_water_um2_per_um3": {"400 to 700 nm": 15, "700 to 1350 nm": 2.6}, "mean_interband_ε2_from_800_to_2500_nm": 54}, "ground_state": {"method": "r²SCAN", "program": "dft", "energy_above_hull_meV_per_atom": 42, "magnetic_order": "ferromagnetic"}, "notes_on_the_results": {"notes": ["The free electrons' plasma energy is 6.42 eV (6.8 across c and 5.6 along c). The plasmon is given for light polarised across c, where the crystal conducts best. That polarisation's ε₁ first rises through zero at 7.77 eV, but with an ε₂ of 2.6 that is too damped to count as a plasmon. With such a loss a zero counts only if its width is under a fifth of its energy, and this one's width is 4.90 eV. That polarisation has no plasmon up to 24 eV.", "For light polarised across c, the ε₂ of the transitions between bands is already over 1 at 0.3 eV, the lowest energy that is looked at, so no onset is given.", "At 633 nm, depending on the polarisation, it reflects 76% across c and 70% along c, a contrast of 6 points.", "The absorption of a small sphere of it in water has no strong, clear peak between 0.5 and 5 eV, but rises to 105 μm² per μm³ by 5 eV. The sphere's plasmon needs ε₁ near −3.5 and a small ε₂.", "The remaining notes are on the crystal's structure and ground state.", "The crystal lies 42 meV per atom above another structure of this formula, one built by analogy with a form of CoPd₂Pt, in space group P4mm."]}, "run_times": {"this_property": ["r²SCAN single point with independent-particle optics (4 atoms, 3,888 k-points, 78 bands, k·p interpolation between the k-points, spin-polarised): 5.2 min on 4 vCPUs (Intel Xeon)."]}}